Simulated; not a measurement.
{"series": "Monolayers with Mo on the site of an anion", "what_changes": "the host", "about": "These values are gathered from the members' own records, and the series may have further members that aren't given here. A pair of members is compared in the methods that have both. The methods disagree on it if two put it in opposite orders, each by more than any stated margin, and it's otherwise too close to tell if one is within that margin. Signs are counted likewise. A percentage is null where the mean size is within the margin. Agreement between methods doesn't show that they're right.", "quantities": [{"quantity": "the neutral defect's formation energy, with every element from its own phase, in eV", "methods_and_checks": ["Plane-wave DFT, of single defects or pairs in free-standing monolayers, in cells of 72 to 252 sites at Γ, with no spin–orbit coupling. Each charge's lowest shape and spin was searched for, and charged cells are corrected to a lone defect. HSE06, r²SCAN+rVV10 and rev-vdW-DF2 are relaxed on their own lattices. The screened hybrid, whose exact exchange follows the sheet's screening, is a single point on HSE06's structure. X_Y is X on a site of Y, v a vacancy, ad an adatom and i an interstitial. The levels missed their lab check, by about 15% of the gap against 12 that were measured on substrates, and ordered those no better than chance. HSE06's type of doping was right in 24 of 26 cases. No formation energy was checked against a measurement."], "members": [{"member": "Mo_S in MoS₂", "HSE06": 4.98, "r²SCAN+rVV10": 5.26, "rev-vdW-DF2": 5.35}, {"member": "Mo_S in WS₂", "HSE06": 5.3, "r²SCAN+rVV10": 5.56, "rev-vdW-DF2": 5.62}, {"member": "Mo_Se in WSe₂", "HSE06": 5.07, "r²SCAN+rVV10": 5.23, "rev-vdW-DF2": 5.2}, {"member": "Mo_Se in MoSe₂", "HSE06": 4.89, "r²SCAN+rVV10": 5.1, "rev-vdW-DF2": 5.1}, {"member": "Mo_Te in MoTe₂", "HSE06": 4.08, "r²SCAN+rVV10": 4.1, "rev-vdW-DF2": 3.94}, {"member": "Mo_N in h-BN", "note": "The defect bends or strains the whole cell, so its energies depend on the cell's size, and a substrate would change them.", "HSE06": 9.94, "r²SCAN+rVV10": 10.32, "rev-vdW-DF2": 10.28}, {"member": "Mo_Se in InSe", "HSE06": 5.64, "r²SCAN+rVV10": 5.91, "rev-vdW-DF2": 5.99}, {"member": "Mo_S in HfS₂", "HSE06": 6.48, "r²SCAN+rVV10": 6.68, "rev-vdW-DF2": 6.13}, {"member": "Mo_Se in PtSe₂", "note": "The defect overlaps its images, so this value depends on the cell's size. In r²SCAN+rVV10 it moves by +0.23 eV from Γ to the zone's boundary.", "HSE06": 3.66, "r²SCAN+rVV10": 3.78, "rev-vdW-DF2": 3.94}, {"member": "Mo_S in SnS₂", "note": "At the charge 0, r²SCAN+rVV10 has another shape or spin than HSE06, and rev-vdW-DF2 starts from that. At the charge 0 the same atoms were 1.5 eV lower as another defect, in HSE06, which isn't counted.", "HSE06": 3.32, "r²SCAN+rVV10": 3.82}, {"member": "Mo_N in MoSi₂N₄", "HSE06": 7.07, "r²SCAN+rVV10": 7.58, "rev-vdW-DF2": 7.49}, {"member": "Mo_N(inner) in MoSi₂N₄", "HSE06": 6.98, "r²SCAN+rVV10": 7.45, "rev-vdW-DF2": 6.9}, {"member": "Mo_S in MoSSe", "HSE06": 5.14, "r²SCAN+rVV10": 5.44, "rev-vdW-DF2": 5.52}, {"member": "Mo_Se in MoSSe", "HSE06": 4.68, "r²SCAN+rVV10": 4.87, "rev-vdW-DF2": 4.89}], "agreement": {"margin": 0.1, "all methods": {"on_each_member's_sign": {"agree": 14, "disagree": 0}, "on_each_pair's_order": {"agree": 83, "disagree": 0, "too_close_to_tell": 8}}, "r²SCAN+rVV10 against HSE06": {"on_each_member's_sign": {"agree": 14, "disagree": 0}, "on_each_pair's_order": {"agree": 86, "disagree": 0, "too_close_to_tell": 5}, "mean_difference": 0.276, "mean_absolute_difference_as_percent_of_the_mean_size": 5.0, "mean_absolute_difference_in_changes_between_members_as_percent_of_their_mean_size": 9.2}, "rev-vdW-DF2 against HSE06": {"on_each_member's_sign": {"agree": 13, "disagree": 0}, "on_each_pair's_order": {"agree": 71, "disagree": 0, "too_close_to_tell": 7}, "mean_difference": 0.188, "mean_absolute_difference_as_percent_of_the_mean_size": 4.8, "mean_absolute_difference_in_changes_between_members_as_percent_of_their_mean_size": 14.7}}}, {"quantity": "the (+1/0) level, in eV above the middle of each method's own gap", "methods_and_checks": ["Plane-wave DFT, of single defects or pairs in free-standing monolayers, in cells of 72 to 252 sites at Γ, with no spin–orbit coupling. Each charge's lowest shape and spin was searched for, and charged cells are corrected to a lone defect. HSE06, r²SCAN+rVV10 and rev-vdW-DF2 are relaxed on their own lattices. The screened hybrid, whose exact exchange follows the sheet's screening, is a single point on HSE06's structure. X_Y is X on a site of Y, v a vacancy, ad an adatom and i an interstitial. The levels missed their lab check, by about 15% of the gap against 12 that were measured on substrates, and ordered those no better than chance. HSE06's type of doping was right in 24 of 26 cases. No formation energy was checked against a measurement."], "members": [{"member": "Mo_S in MoS₂", "note": "HSE06's gap is 2.22 eV.", "HSE06": -0.56, "screened hybrid": -0.48, "r²SCAN+rVV10": -0.48, "rev-vdW-DF2": -0.42}, {"member": "Mo_S in WS₂", "note": "HSE06's gap is 2.36 eV.", "HSE06": -0.78, "screened hybrid": -0.71, "r²SCAN+rVV10": -0.68, "rev-vdW-DF2": -0.64}, {"member": "Mo_Se in WSe₂", "note": "HSE06's gap is 2.08 eV.", "HSE06": -0.75, "screened hybrid": -0.68, "r²SCAN+rVV10": -0.64, "rev-vdW-DF2": -0.58}, {"member": "Mo_Se in MoSe₂", "note": "HSE06's gap is 1.98 eV.", "HSE06": -0.58, "screened hybrid": -0.5, "r²SCAN+rVV10": -0.48, "rev-vdW-DF2": -0.41}, {"member": "Mo_Te in MoTe₂", "note": "HSE06's gap is 1.57 eV.", "HSE06": -0.5, "screened hybrid": -0.39, "r²SCAN+rVV10": -0.44, "rev-vdW-DF2": -0.5}, {"member": "Mo_N in h-BN", "note": "HSE06's gap is 5.67 eV. At the charge +1, r²SCAN+rVV10 has another shape or spin than HSE06, and rev-vdW-DF2 starts from that.", "HSE06": -1.89, "screened hybrid": -1.86, "r²SCAN+rVV10": -2.25, "rev-vdW-DF2": -1.98}, {"member": "Mo_Se in InSe", "note": "HSE06's gap is 2.27 eV.", "HSE06": -0.51, "screened hybrid": -0.53, "r²SCAN+rVV10": -0.65, "rev-vdW-DF2": -0.56}, {"member": "Mo_S in HfS₂", "note": "HSE06's gap is 2.18 eV.", "HSE06": 0.48, "screened hybrid": 0.44, "r²SCAN+rVV10": 0.29, "rev-vdW-DF2": 0.12}, {"member": "Mo_Se in PtSe₂", "note": "HSE06's gap is 1.98 eV.", "HSE06": -1.03, "screened hybrid": -0.87, "r²SCAN+rVV10": -0.8, "rev-vdW-DF2": -0.55}, {"member": "Mo_S in SnS₂", "note": "HSE06's gap is 2.52 eV. At the charge 0, r²SCAN+rVV10 has another shape or spin than HSE06, and rev-vdW-DF2 starts from that. At the charge 0 the same atoms were 1.5 eV lower as another defect, in HSE06, which isn't counted.", "HSE06": 0.31, "screened hybrid": 0.35, "r²SCAN+rVV10": 0.2}, {"member": "Mo_N in MoSi₂N₄", "note": "No such level was found in or near the gap."}, {"member": "Mo_N(inner) in MoSi₂N₄", "note": "HSE06's gap is 2.28 eV.", "HSE06": -0.92, "screened hybrid": -0.94, "r²SCAN+rVV10": -0.92, "rev-vdW-DF2": -0.81}, {"member": "Mo_S in MoSSe", "note": "HSE06's gap is 2.10 eV.", "HSE06": -0.52, "screened hybrid": -0.44, "r²SCAN+rVV10": -0.43, "rev-vdW-DF2": -0.36}, {"member": "Mo_Se in MoSSe", "note": "HSE06's gap is 2.10 eV.", "HSE06": -0.55, "screened hybrid": -0.47, "r²SCAN+rVV10": -0.46, "rev-vdW-DF2": -0.39}], "agreement": {"margin": 0.1, "all methods": {"on_each_member's_sign": {"agree": 13, "disagree": 0}, "on_each_pair's_order": {"agree": 53, "disagree": 1, "too_close_to_tell": 24}}, "screened hybrid against HSE06": {"on_each_member's_sign": {"agree": 13, "disagree": 0}, "on_each_pair's_order": {"agree": 60, "disagree": 0, "too_close_to_tell": 18}, "mean_difference": 0.0554, "mean_absolute_difference_as_percent_of_the_mean_size": 9.4, "mean_absolute_difference_in_changes_between_members_as_percent_of_their_mean_size": 10.4}, "r²SCAN+rVV10 against HSE06": {"on_each_member's_sign": {"agree": 13, "disagree": 0}, "on_each_pair's_order": {"agree": 58, "disagree": 1, "too_close_to_tell": 19}, "mean_difference": 0.00462, "mean_absolute_difference_as_percent_of_the_mean_size": 17.7, "mean_absolute_difference_in_changes_between_members_as_percent_of_their_mean_size": 28.6}, "rev-vdW-DF2 against HSE06": {"on_each_member's_sign": {"agree": 12, "disagree": 0}, "on_each_pair's_order": {"agree": 42, "disagree": 1, "too_close_to_tell": 23}, "mean_difference": 0.0858, "mean_absolute_difference_as_percent_of_the_mean_size": 22.4, "mean_absolute_difference_in_changes_between_members_as_percent_of_their_mean_size": 39.5}}}, {"quantity": "the (0/-1) level, in eV above the middle of each method's own gap", "methods_and_checks": ["Plane-wave DFT, of single defects or pairs in free-standing monolayers, in cells of 72 to 252 sites at Γ, with no spin–orbit coupling. Each charge's lowest shape and spin was searched for, and charged cells are corrected to a lone defect. HSE06, r²SCAN+rVV10 and rev-vdW-DF2 are relaxed on their own lattices. The screened hybrid, whose exact exchange follows the sheet's screening, is a single point on HSE06's structure. X_Y is X on a site of Y, v a vacancy, ad an adatom and i an interstitial. The levels missed their lab check, by about 15% of the gap against 12 that were measured on substrates, and ordered those no better than chance. HSE06's type of doping was right in 24 of 26 cases. No formation energy was checked against a measurement."], "members": [{"member": "Mo_S in MoS₂", "note": "HSE06's gap is 2.22 eV.", "HSE06": 0.51, "screened hybrid": 0.53, "r²SCAN+rVV10": 0.53, "rev-vdW-DF2": 0.65}, {"member": "Mo_S in WS₂", "note": "HSE06's gap is 2.36 eV.", "HSE06": 0.54, "screened hybrid": 0.52, "r²SCAN+rVV10": 0.53, "rev-vdW-DF2": 0.64}, {"member": "Mo_Se in WSe₂", "note": "HSE06's gap is 2.08 eV.", "HSE06": 0.43, "screened hybrid": 0.43, "r²SCAN+rVV10": 0.45, "rev-vdW-DF2": 0.57}, {"member": "Mo_Se in MoSe₂", "note": "HSE06's gap is 1.98 eV.", "HSE06": 0.36, "screened hybrid": 0.41, "r²SCAN+rVV10": 0.44, "rev-vdW-DF2": 0.57}, {"member": "Mo_Te in MoTe₂", "note": "HSE06's gap is 1.57 eV.", "HSE06": 0.21, "screened hybrid": 0.24, "r²SCAN+rVV10": 0.27, "rev-vdW-DF2": 0.33}, {"member": "Mo_N in h-BN", "note": "HSE06's gap is 5.67 eV.", "HSE06": 1.59, "screened hybrid": 1.91, "r²SCAN+rVV10": 1.25, "rev-vdW-DF2": 1.16}, {"member": "Mo_Se in InSe", "note": "HSE06's gap is 2.27 eV.", "HSE06": 0.84, "screened hybrid": 0.84, "r²SCAN+rVV10": 0.68, "rev-vdW-DF2": 0.59}, {"member": "Mo_S in HfS₂", "note": "HSE06's gap is 2.18 eV.", "HSE06": 1.2, "screened hybrid": 1.18, "r²SCAN+rVV10": 0.97}, {"member": "Mo_Se in PtSe₂", "note": "HSE06's gap is 1.98 eV.", "HSE06": 0.03, "screened hybrid": 0.13, "r²SCAN+rVV10": 0.19, "rev-vdW-DF2": 0.41}, {"member": "Mo_S in SnS₂", "note": "HSE06's gap is 2.52 eV. At the charge 0, r²SCAN+rVV10 has another shape or spin than HSE06, and rev-vdW-DF2 starts from that. At the charge 0 the same atoms were 1.5 eV lower as another defect, in HSE06, which isn't counted. At the charge -1 the same atoms were 0.9 eV lower as another defect, in r²SCAN+rVV10's rough search, which isn't counted.", "HSE06": 1.07, "screened hybrid": 0.95, "r²SCAN+rVV10": 0.91}, {"member": "Mo_N in MoSi₂N₄", "note": "HSE06's gap is 2.28 eV.", "HSE06": 1.17, "screened hybrid": 1.14, "r²SCAN+rVV10": 0.98, "rev-vdW-DF2": 0.74}, {"member": "Mo_N(inner) in MoSi₂N₄", "note": "HSE06's gap is 2.28 eV.", "HSE06": 0.78, "screened hybrid": 0.81, "r²SCAN+rVV10": 0.71, "rev-vdW-DF2": 0.52}, {"member": "Mo_S in MoSSe", "note": "HSE06's gap is 2.10 eV.", "HSE06": 0.44, "screened hybrid": 0.48, "r²SCAN+rVV10": 0.49, "rev-vdW-DF2": 0.62}, {"member": "Mo_Se in MoSSe", "note": "HSE06's gap is 2.10 eV.", "HSE06": 0.45, "screened hybrid": 0.49, "r²SCAN+rVV10": 0.5, "rev-vdW-DF2": 0.62}], "agreement": {"margin": 0.1, "all methods": {"on_each_member's_sign": {"agree": 13, "disagree": 0, "too_close_to_tell": 1}, "on_each_pair's_order": {"agree": 57, "disagree": 2, "too_close_to_tell": 32}}, "screened hybrid against HSE06": {"on_each_member's_sign": {"agree": 13, "disagree": 0, "too_close_to_tell": 1}, "on_each_pair's_order": {"agree": 75, "disagree": 0, "too_close_to_tell": 16}, "mean_difference": 0.0314, "mean_absolute_difference_as_percent_of_the_mean_size": 8.5, "mean_absolute_difference_in_changes_between_members_as_percent_of_their_mean_size": 18.5}, "r²SCAN+rVV10 against HSE06": {"on_each_member's_sign": {"agree": 13, "disagree": 0, "too_close_to_tell": 1}, "on_each_pair's_order": {"agree": 71, "disagree": 0, "too_close_to_tell": 20}, "mean_difference": -0.0514, "mean_absolute_difference_as_percent_of_the_mean_size": 16.6, "mean_absolute_difference_in_changes_between_members_as_percent_of_their_mean_size": 32.6}, "rev-vdW-DF2 against HSE06": {"on_each_member's_sign": {"agree": 11, "disagree": 0, "too_close_to_tell": 1}, "on_each_pair's_order": {"agree": 35, "disagree": 2, "too_close_to_tell": 29}, "mean_difference": 0.00583, "mean_absolute_difference_as_percent_of_the_mean_size": 38.2, "mean_absolute_difference_in_changes_between_members_as_percent_of_their_mean_size": 63.9}}}]}